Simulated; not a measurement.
{"formula": "YTiS3", "space_group": "Pnma", "property": "plasma frequency and Fermi velocity", "method": {"name": "r²SCAN", "program": "The DFT code and BoltzTraP2 26.3.1", "known_error": "In our tests on 28 metals, its plasma frequencies missed the measured ones by 13% in the median and were mostly too high, most of all in the magnets Fe and FeSn, at 1.7 and 2.6 times the measured."}, "notes": ["BoltzTraP2 interpolated the bands from 264 irreducible k-points. The sums over the Fermi surface are at 300 K, without spin–orbit coupling. The plasma frequency is Drude's, unscreened. All electrons are taken to have one mean free path λ, which isn't calculated. Correlations that make electrons heavier are left out.", "These are the figures of the magnetic order that is given, and can change much with that order.", "The remaining notes are on the crystal's structure and ground state.", "Without a U, r²SCAN can turn an insulating sulfide or selenide with moments into a metal, as r²SCAN did GaV₄S₈ in our tests, though most such metals had no gap in HSE06 either.", "r²SCAN can give a metal moments that are too large, or that the real one lacks, and can choose the wrong order."], "caution": "Some of these results are doubtful; see the notes after them.", "values": {"plasma_frequency_eV": 1.04, "rms_fermi_velocity_1e5_m_per_s": 2.44, "resistivity_times_mean_free_path_1e-16_ohm_m2": 114, "lowest_plasma_frequency_eV": 0.76, "highest_plasma_frequency_eV": 1.17, "resistivity_times_mean_free_path_along_best_axis_1e-16_ohm_m2": 93.0, "resistivity_times_mean_free_path_along_worst_axis_1e-16_ohm_m2": 210, "spin_polarisation_of_current_percent": 100}, "structure": {"cell": {"a": 6.927, "b": 9.194, "c": 6.226}, "sites": [["Y", "4c", 0.1026, 0.25, 0.4532], ["Ti", "4a", 0, 0, 0], ["S", "4c", 0.4614, 0.25, 0.6369], ["S", "8d", 0.1863, 0.5625, 0.6747]], "relaxed_in": "r²SCAN", "starting_structure": "a calculated one from the Alexandria database"}, "ground_state": {"method": "r²SCAN", "program": "dft", "energy_above_hull_meV_per_atom": 43, "magnetic_order": "ferromagnetic"}, "notes_on_the_results": {"notes": ["The plasma frequency is 1.17 eV along a, 1.15 along c and 0.76 along b, with a root mean square of 1.04.", "The resistivity times λ is 93.0 × 10⁻¹⁶ Ω m² along c, 93.5 along a and 210 along b, with a harmonic mean of 114.", "The mean plasma frequency is 1.04 eV for the majority spin and 0.00 eV for the minority spin, which add in squares. In these sums the two spins have 0.14 and 0.00 states per eV and atom. With one relaxation time, the current's spin polarisation is 100%, in favour of the majority spin.", "In this method it has few carriers, whose number rests on a slight overlap of the bands, so these figures are only rough."]}, "run_times": {"this_property": ["r²SCAN single point with band energies, 5 runs (20 atoms, 240 k-points, spin-polarised): from 46 s (bands at 45 k-points) to 2.6 min (bands at 320 k-points) on 16 vCPUs (Intel Xeon), summing to 7.4 min.", "BoltzTraP2, band interpolation and Boltzmann transport, 3 runs (20 atoms, 12 bands): from 2 s (45 irreducible k-points) to 2 s (264 irreducible k-points) on 4 vCPUs (AMD EPYC), summing to 6 s.", "Together these used 2.0 vCPU-hours."]}}